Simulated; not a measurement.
{"film": "amorphous In–Ga–Zn oxide (In:Ga:Zn = 2:2:1)", "defect": "one added H", "method": "Plane-wave PAW DFT in VASP 6.6.1, with the potentials In_d, Ga_d_GW, Zn, O and H, at 450 eV, in a periodic amorphous cell of about 72 metal atoms, made self-consistent at the one k-point (¼, ¼, ¼). Each run begins with a rough one in PBEsol, which in a charged cell gives a BRMIX warning, as it starts from neutral atoms. Every run is a single point at a structure that r²SCAN relaxed in our DFT code, in a cell that a learned potential had quenched. A defect's structure is a minimum from a search about one site. It needn't be the lowest there, nor its charge the stable one. The cell has one defect for about 100 O, and a uniform background cancels any charge. Its O are matched to the perfect film's by the least movement, which also names any vacant site, and a distance from the defect is from the nearest of that site and its H. r²SCAN and LAK are meta-GGAs, and HSE06 is a screened hybrid. A shift is a core electron's binding energy, as XPS sees it, less its element's mean in the perfect cell. An initial-state shift has no hole, and is that of the depth of r²SCAN's 1s level, for the metals too. A shift with the hole comes from the cost in total energy of taking an electron from one atom's O 1s, In 3d, Ga 2p or Zn 2p shell and out of the cell, while the valence electrons relax, without spin, and the atoms and the other core electrons are held. That cost less the 1s level's depth is set against its mean over eight O, or two atoms of that metal, drawn at random from the perfect cell, and the difference is added to the initial-state shift. A defect's cell is aligned with the perfect one on the levels of the half of the atoms that lie furthest from the defect. The atoms described are any hydroxyl's O, the nearest metal to any H on metal and, where electrons are trapped, the nearby metal or pair of metals whose spheres gain most s electrons in r²SCAN. Beside an H, those must also match the metals that hold the electrons in our DFT code. If that leaves no O or no metal, the most changed one is added, which is that within 4 Å whose 1s level the defect moves most, up or down. In, Ga and Zn count as bonded to O within 2.65, 2.35 and 2.5 Å, and to H within 2.45, 2.2 and 2.25, and H to O within 1.3.", "film's_making": "The film is modelled by 8 cubic, periodic and stoichiometric cells of 168 atoms, with no surface and no hydrogen of their own. A learned potential cooled each from a melt, at 10 K/ps from 1,900 to 700 K, at no pressure. r²SCAN relaxed the cells to zero pressure, though a cube keeps a shear stress of about 1 GPa, and aged them: it put a vacancy (neutral, and +2) or a proton at each O, or a hydride beside each metal atom, relaxed, undid that and relaxed again, and kept any form that was over 0.04 eV lower with no O–O or metal–metal bond. A wider search can still find lower ones. A sputtered or ALD film isn't made so, and its structure may differ.", "known_errors": "An initial-state shift can have the wrong sign beside a defect: in our first 450 or so defects, r²SCAN's hole added 0.4 to 1.0 eV at a hydroxyl, and took 0.3 to 1.0 eV from a metal with trapped electrons, 0.2 ± 0.1 from a hydride's metal and 0.1 ± 0.2 from an O beside a vacancy. Beside a charged defect that was alone, with no free carriers, the shifts would be roughly 0.2 eV higher for each positive charge and lower for each negative one, which can be 100% of them, and that isn't added. The few drawn atoms leave the zero of the shifts with a hole unsure by about 0.04 eV, or 8% of a shift of 0.5 eV. In five defects' cells, a cutoff of 600 eV or four k-points moved r²SCAN's shifts by at most 0.01 eV, or 2% of their mean size. Between gases, such shifts were within about 5% of those of PySCF with all electrons, though each metal had only two or three gases. No larger cell was tried, and no second code has repeated a film.", "lab_check": "Against hydroxyls' measured O 1s shifts in eight crystalline hydroxides and oxyhydroxides, r²SCAN's were 14% (0.16 eV) off on average, mostly too small, which passes our bar of 25%. LAK's and HSE06's were 12% off. In amorphous InGaZnO₄, ZnGa₂O₄ and ZnAl₂O₄, seven separations of O 1s from a metal's line, less the same in that metal's own oxide, were 92% (0.23 eV) off in r²SCAN, which misses that bar, though the sources themselves scatter by 0.1 to 0.3 eV. The shifts of metal–metal bonds in GaSe and InSe had the right sign and were 33% too small, but are too few for a test. No shift at a vacancy or a hydride was checked.", "series": "XPS shifts: added H atoms in amorphous In–Ga–Zn oxide (In:Ga:Zn = 2:2:1)", "cell": {"name": "cell 6, site 84", "atoms_with_no_defect": "In28 Ga28 Zn14 O98", "side_Å": 13.03, "film's_density_g/cm³": 5.88}, "charge": "−1", "hydrogen_is": "H on metal", "atoms_within_4_Å_of_the_defect_or_described_below,_by_their_numbers_in_this_cell,_xyz_in_Å": "H 168: 0.00 0.00 0.00; Ga 36: -0.63 -0.98 -0.99; O 94: -1.32 1.93 0.26; Ga 30: -1.46 0.87 1.85; O 120: 0.78 -2.07 -1.37; In 2: 1.01 2.37 0.58; O 148: 0.30 1.33 2.29; O 106: 2.39 1.14 -0.42; O 92: -1.60 -0.92 2.23; O 140: -1.22 -0.24 -2.65; O 111: -2.27 -1.73 -0.71; In 5: 2.51 -0.87 -1.36; In 26: -1.17 1.98 -2.10; O 84: 1.64 0.39 -2.88; O 137: 0.69 2.90 -1.66; O 125: 1.08 -2.96 1.94; Ga 42: 2.40 1.93 -2.14; O 87: 3.40 -1.66 0.29; In 11: -3.17 -1.88 1.19; In 0: -0.29 -2.10 3.26; O 157: -3.79 0.20 1.04", "about_this_form": ["This form came from a search for H on metal, which usually isn't the lowest at this charge: in r²SCAN a hydroxyl beside a metal–metal bond is often lower.", "The film doesn't go back once this defect is undone, so its changes include a lasting rearrangement."], "atoms": [{"line": "O 1s of atom 94", "is": "the most changed O within 4 Å", "neighbours_(and_how_many_O_each_metal_has)": "Ga at 1.92 Å (4 O), In at 2.15 Å (6 O), In at 2.36 Å (6 O), In at 2.39 Å (6 O)", "from_the_defect_Å": 2.35, "in_the_perfect_film": "Ga at 1.88 Å (4 O), Ga at 1.95 Å (4 O), In at 2.34 Å (6 O), In at 2.45 Å (6 O)", "moved_from_there_Å": 1.27, "initial-state_shift_in_r²SCAN_eV": 0.03, "of_which_the_change_from_the_perfect_film_eV": -0.61, "shift_with_the_hole_eV": {"r²SCAN": -0.23, "LAK": -0.24, "HSE06": -0.22}}, {"line": "Ga 2p of atom 36", "is": "the nearest metal to an H on metal", "neighbours": "O at 1.82, 1.82 and 1.91 Å; H at 1.54 Å; nearest metal In at 3.01 Å", "from_the_defect_Å": 1.54, "in_the_perfect_film": "O at 1.81, 1.81, 1.88 and 1.89 Å; nearest metal In at 2.98 Å", "moved_from_there_Å": 0.25, "initial-state_shift_in_r²SCAN_eV": 0.01, "of_which_the_change_from_the_perfect_film_eV": -0.28, "shift_with_the_hole_eV": {"r²SCAN": -0.08, "LAK": -0.1, "HSE06": -0.11}}], "other_atoms_within_4_Å": {"columns": "the atom (and its neighbours), its distance from the defect in Å, its initial-state shift in r²SCAN, and the change in that from the perfect film, in eV", "rows": ["Ga 30 (4 O) 2.51 0.06 -0.04", "O 120 (InGa2) 2.60 0.07 -0.47", "In 2 (6 O) 2.64 -0.04 -0.11", "O 148 (In2Ga) 2.67 -0.22 -0.07", "O 106 (In2Ga) 2.68 -0.51 -0.10", "O 92 (In2Ga) 2.90 0.32 -0.08", "O 140 (In2Ga2) 2.93 0.35 0.06", "O 111 (In2Ga) 2.94 -0.18 -0.01", "In 5 (5 O) 2.98 0.23 -0.01", "In 26 (6 O) 3.11 0.22 -0.05", "O 84 (InGa2) 3.34 -0.19 0.01", "O 137 (In3Ga) 3.41 -0.08 -0.08", "O 125 (InGaZn) 3.70 0.19 -0.13", "Ga 42 (5 O) 3.76 -0.36 -0.06", "O 87 (In2Ga) 3.80 0.28 0.00", "In 11 (6 O) 3.88 -0.42 -0.01", "In 0 (5 O, was 4 O) 3.89 0.45 -0.09", "O 157 (InGa2) 3.94 0.37 0.12"]}, "initial-state_shifts_in_r²SCAN_of_the_cell's_98_O": {"mean_change_from_the_perfect_film_of_the_12_within_4_Å_eV": -0.11, "greatest_eV": {"here": 0.79, "at_the_same_sites_in_the_perfect_film": 0.91}, "number_over_+0.8_eV": {"here": 0, "at_the_same_sites_in_the_perfect_film": 2}}, "rough_addition_to_the_shifts_beside_the_defect_if_it_were_alone,_with_no_background_or_free_carriers,_as_a_point_charge_in_the_film's_calculated_static_permittivity_eV": -0.21, "mean_seconds_for_one_hole_on_16_vCPUs,_with_the_last_two_starting_from_r²SCAN's_orbitals": {"the start in PBEsol": 302, "r²SCAN": 569, "LAK": 644, "HSE06": 2981}, "run_times": ["r²SCAN ground state, with core levels and field gradients, in VASP, 2 runs (168 to 169 atoms): 792 to 1,223 s each on 16 vCPUs (Intel Xeon).", "single points with a core hole in r²SCAN, then LAK, then HSE06, in VASP, 2 runs (169 atoms): 3,663 to 5,334 s each on 16 vCPUs (AMD EPYC, Intel Xeon).", "LAK ground state, with core levels and field gradients, in VASP (169 atoms): 715 s on 16 vCPUs (Intel Xeon).", "HSE06 ground state, with core levels and field gradients, in VASP (169 atoms): 2,278 s on 16 vCPUs (AMD EPYC)."]}